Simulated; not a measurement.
{"formula": "BaIrO2", "space_group": "Cmcm", "property": "magnetic moments under pressure", "method": {"name": "r²SCAN, from cells of slightly less and more volume with the shape and atoms relaxed, at 0 K", "program": "dft", "known_error": "In our tests of r²SCAN on three strongly magnetic metals, the net moment's fall with pressure was within 12% of the measured one in two of them, but three times too small in YFe₂, and in 29 crystals whose d ln m/d ln V was 1 or more, another meta-GGA found no magnetic order in half, and typically differed by a factor of two in the rest."}, "notes": ["The values leave out spin–orbit coupling.", "The remaining notes are on the crystal's structure and ground state.", "Without a U, r²SCAN can turn an insulating oxide or halide with moments into a metal.", "r²SCAN can give a metal moments that are too large, or that the real one lacks, and can choose the wrong order."], "caution": "Some of these results are doubtful; see the notes after them.", "values": {"log_moment_slope_with_log_volume": 0.92, "hydrostatic_bulk_modulus_GPa": 85.2}, "structure": {"cell": {"a": 5.687, "b": 9.411, "c": 5.165}, "sites": [["Ba", "4c", 0, 0.3473, 0.25], ["Ir", "4a", 0, 0, 0], ["O", "8g", 0.2291, 0.0921, 0.25]], "relaxed_in": "r²SCAN", "starting_structure": "a calculated one from the Alexandria database"}, "ground_state": {"method": "r²SCAN", "program": "dft", "energy_above_hull_meV_per_atom": 112, "magnetic_order": "antiferromagnetic", "kind_of_order_is_decided_in_this_method": false}, "notes_on_the_results": {"notes": ["With 2% less and more volume (steps of 0.02 in ln V), and the shape and atoms relaxed, in the same magnetic order, the pressure changes by +1.79 and −1.62 GPa, which is a bulk modulus of 85.2 GPa. Each 1% of volume changes a by 0.43%, b by 0.31% and c by 0.26%.", "The integral of the spin density's size, which is 0.09 μB per atom, changes by −2.07% when squeezed and by +1.59% when stretched, so d ln m/d ln V is 0.92.", "Its elastic constants didn't settle whether the structure is mechanically stable, and these results are for it with its symmetry kept.", "The remaining notes are on the crystal's structure and ground state.", "The magnetic order is undecided, since the lowest states are too close to rank with confidence.", "Spin–orbit coupling takes the ground state's density of states at the Fermi level from 0.23 to 0.35 per eV per atom.", "Spin–orbit coupling takes the ground state's largest spin moment from 0.23 to 0.15 μB."]}, "run_times": {"this_property": ["r²SCAN relaxation in a fixed cell, 7 runs (32 atoms, 168 k-points, spin-polarised): from 87 s (1 step) to 2.6 min (4 steps) on 16 vCPUs (AMD EPYC), summing to 14 min."]}}